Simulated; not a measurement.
{"material": "amorphous Hf₅₁La₂₄Nb₂₀Zr₅ oxide", "family": "amorphous high-κ oxides", "design": {"base": "Hf", "second": "La", "second_percent": 24, "third": "Zr", "third_percent": 5, "fourth": "Nb", "fourth_percent": 20, "nitrogen": 0}, "nominal_atomic_percent": {"Hf": 17.11, "La": 8.05, "Nb": 6.71, "O": 66.44, "Zr": 1.68}, "method": "One cell of this glass, which learned potentials quenched from the melt and DFT then relaxed. One cell's values scatter about the glass's. Springs kept the hot anions from pairing. So fast a quench leaves more disorder than a real glass has, and the composition may really crystallise or unmix. VASP then calculated the cells in r²SCAN+rVV10 at one k-point, without spin. A cell counts as relaxed if no force is over 0.15 eV/Å. A learned potential proposes how the ions follow a strain or a field, and directions in which it slides are pinned. That can leave one cell's modulus a fifth too high. The moduli are Voigt's averages, an upper bound. Neighbours are counted within 1.32 times the cation's usual distance to its three nearest anions, and their means are over the cations. The mean bond length averages each kind of bond's median. The formation energy is from the elements' crystals and molecules, whose runs had their own cutoff and k-meshes, with no correction. The electrons' responses are plain r²SCAN's. The spectrum is of independent electrons on a finer mesh, with the empty bands raised by HSE06's shift. Tauc's line is fitted where α is 30,000 to 200,000 per cm, and no gap is given where it ends well below the cells' lowest transitions. The index is at 633 nm, from ε∞ in a finite field, with that spectrum's dispersion.", "check_against_measurements": {"summary": "Against measurements on dense films and bulk glasses of oxides and oxynitrides, this method's mean error, and its root-mean-square error in a change, were: density 1% low and 5% (45 cases); Young's modulus 18% low and 21% (29 cases); index 1% high and 3% (34 cases); dielectric constant κ 3% low and 37% (76 cases); Tauc gap 13% low and 23% (31 cases, and 1 with no value). Over amorphous materials of all sorts, they were 1% high and 2% for 50 bond lengths, and 1% high and 13% for 53 coordination numbers. No formation energy or thermal conductivity was compared.", "properties": {"density": {"bar": "met", "least_change_taken_as_resolved": "12%"}, "Young's modulus": {"bar": "missed, with an error in a change of 21% (23% among films), against a bar of 11% and 64% for predicting no change", "least_change_taken_as_resolved": "26%"}, "refractive index": {"bar": "missed, with an error in a change of 4.1% among films, against a bar of 3.5% and 19% for predicting no change", "least_change_taken_as_resolved": "7%"}, "dielectric constant κ": {"bar": "missed, with an error in a change of 37% (45% among films), against a bar of 15% and 90% for predicting no change", "least_change_taken_as_resolved": "57%"}, "Tauc gap": {"bar": "missed, with an error in a change of 23%, against a bar of 9% and 39% for predicting no change", "least_change_taken_as_resolved": "26%"}, "mean bond length": {"bar": "missed, with an error in a change of 2.7% among films, against a bar of 2% and 22% for predicting no change", "least_change_taken_as_resolved": "4%"}, "mean coordination number": {"bar": "missed, with an error in a change of 13% (15% among films), against a bar of 10% and 69% for predicting no change", "least_change_taken_as_resolved": "17%"}}}, "atoms_in_the_cell": {"Hf": 17, "La": 8, "Nb": 6, "O": 65, "Zr": 2}, "density_g_per_cm3": 7.304, "mean_coordination": 6.364, "mean_bond_length_angstrom": 2.207, "formation_energy_ev_per_atom": -3.558, "static_dielectric_constant": 20.713, "refractive_index": 2.09, "tauc_gap_ev": 4.411, "electronic_dielectric_constant": 4.221, "hse06_gap_between_levels_at_gamma_ev": 4.431, "failures": ["It gave no elastic constants. They came out unstable, which this method's noise can cause."], "structure_from_the_learned_potential": {"cubic_cell_side_angstrom": 11.102, "positions_angstrom": {"Hf": [[1.48, 8.4, 2.95], [4.042, 6.726, 1.643], [2.858, 9.77, 7.695], [4.475, 9.125, 4.545], [7.38, 6.808, 3.617], [8.568, 4.48, 5.625], [11.049, 10.243, 9.338], [6.217, 9.234, 1.263], [2.728, 9.553, 11.091], [4.004, 1.107, 5.934], [1.087, 2.835, 5.383], [5.389, 6.711, 6.676], [5.593, 3.835, 5.52], [7.844, 7.939, 8.863], [9.997, 7.867, 5.572], [7.663, 0.373, 9.664], [3.75, 6.71, 9.353]], "La": [[7.435, 10.178, 6.167], [10.84, 5.538, 8.87], [5.965, 4.011, 8.991], [2.104, 5.969, 6.209], [10.658, 4.91, 2.596], [7.651, 2.458, 3.124], [2.242, 2.148, 8.814], [9.988, 8.254, 0.782]], "Nb": [[9.652, 2.012, 7.592], [9.1, 10.371, 3.304], [10.217, 2.24, 10.808], [0.858, 0.53, 2.206], [8.094, 5.808, 0.101], [3.77, 3.002, 2.852]], "O": [[4.031, 0.21, 7.757], [6.065, 7.897, 5.108], [4.245, 5.418, 7.929], [10.993, 1.209, 8.648], [0.05, 7.12, 2.563], [3.309, 7.724, 3.58], [10.993, 9.808, 2.659], [3.299, 8.675, 9.308], [9.528, 0.126, 10.459], [7.75, 0.301, 4.032], [9.91, 0.852, 2.519], [8.797, 2.412, 9.509], [2.185, 10.24, 2.083], [0.666, 9.371, 10.988], [5.868, 7.297, 8.566], [10.572, 1.583, 6.024], [8.261, 9.595, 1.79], [2.311, 7.669, 1.147], [3.771, 8.077, 6.659], [4.407, 5.455, 5.376], [5.347, 10.763, 5.467], [8.455, 6.167, 2.028], [0.793, 8.535, 4.907], [3.624, 4.813, 2.497], [8.471, 8.109, 6.929], [10.033, 5.826, 0.08], [0.304, 3.441, 10.047], [6.512, 11.0, 0.215], [0.965, 1.034, 4.035], [3.008, 2.664, 4.7], [9.475, 3.568, 4.071], [9.495, 3.139, 1.123], [5.29, 2.403, 4.132], [6.971, 4.393, 0.065], [8.323, 0.722, 7.601], [9.779, 8.581, 9.403], [8.283, 5.916, 9.243], [1.891, 6.303, 8.799], [4.022, 2.916, 10.012], [6.94, 4.887, 4.107], [1.955, 1.158, 6.542], [5.241, 2.49, 1.695], [4.771, 2.699, 6.945], [7.147, 9.829, 8.697], [2.357, 2.072, 2.117], [4.285, 5.818, 10.994], [9.165, 6.217, 4.714], [0.726, 9.755, 7.396], [5.327, 9.811, 2.895], [6.796, 5.151, 6.75], [1.942, 10.765, 9.352], [5.949, 7.242, 2.252], [2.838, 10.237, 5.355], [9.583, 3.907, 7.297], [0.59, 1.149, 0.444], [1.414, 3.785, 7.107], [6.283, 1.77, 9.506], [8.498, 8.522, 4.077], [1.012, 4.595, 4.462], [7.532, 7.71, 11.019], [10.97, 6.592, 6.748], [7.458, 2.819, 5.632], [3.652, 0.171, 0.122], [9.868, 10.131, 5.267], [4.55, 8.536, 0.455]], "Zr": [[4.986, 1.508, 11.072], [0.745, 10.696, 5.57]]}}, "structure_relaxed_by_dft": {"cubic_cell_side_angstrom": 11.044, "positions_angstrom": {"Hf": [[1.495, 8.364, 2.938], [4.021, 6.657, 1.606], [2.823, 9.749, 7.614], [4.431, 9.082, 4.527], [7.333, 6.735, 3.595], [8.685, 4.53, 5.69], [10.959, 10.195, 9.289], [6.182, 9.149, 1.225], [2.711, 9.505, 11.008], [3.962, 1.168, 5.846], [0.916, 2.901, 5.281], [5.402, 6.684, 6.618], [5.706, 3.797, 5.529], [7.801, 7.872, 8.826], [9.941, 7.82, 5.511], [7.566, 0.362, 9.627], [3.774, 6.746, 9.293]], "La": [[7.365, 10.093, 6.143], [10.838, 5.544, 8.838], [5.838, 4.021, 9.03], [2.131, 5.95, 6.126], [10.628, 4.948, 2.61], [7.761, 2.439, 3.164], [2.217, 2.12, 8.732], [9.912, 8.212, 0.768]], "Nb": [[9.517, 1.992, 7.557], [9.043, 10.308, 3.289], [10.123, 2.23, 10.766], [0.878, 0.532, 2.178], [8.061, 5.731, 0.106], [3.75, 2.985, 2.879]], "O": [[3.941, 0.282, 7.689], [6.046, 7.858, 5.038], [4.199, 5.436, 7.836], [10.87, 1.206, 8.647], [0.047, 7.118, 2.523], [3.302, 7.649, 3.553], [10.941, 9.781, 2.676], [3.329, 8.699, 9.218], [9.423, 0.085, 10.431], [7.691, 0.301, 4.03], [9.781, 0.863, 2.48], [8.685, 2.374, 9.493], [2.203, 10.186, 2.082], [0.654, 9.344, 10.944], [5.815, 7.249, 8.533], [10.462, 1.476, 6.044], [8.191, 9.521, 1.789], [2.292, 7.613, 1.119], [3.794, 8.089, 6.558], [4.511, 5.398, 5.304], [5.29, 10.71, 5.444], [8.432, 6.188, 1.999], [0.799, 8.434, 4.891], [3.623, 4.782, 2.452], [8.38, 8.007, 6.868], [10.009, 5.798, 0.077], [0.269, 3.42, 10.016], [6.444, 10.945, 0.243], [0.878, 1.097, 3.974], [2.901, 2.638, 4.637], [9.832, 3.487, 4.345], [9.425, 3.162, 1.167], [5.24, 2.337, 4.231], [6.913, 4.334, 0.139], [8.195, 0.687, 7.586], [9.742, 8.492, 9.323], [8.201, 5.836, 9.207], [1.897, 6.391, 8.694], [3.949, 2.916, 10.017], [7.083, 4.733, 4.046], [1.884, 1.216, 6.455], [5.274, 2.447, 1.798], [4.756, 2.724, 6.921], [7.073, 9.734, 8.676], [2.381, 2.032, 2.069], [4.298, 5.745, 10.881], [9.169, 6.164, 4.579], [0.682, 9.712, 7.334], [5.276, 9.728, 2.849], [6.861, 5.189, 6.7], [1.9, 10.711, 9.274], [5.919, 7.153, 2.215], [2.782, 10.229, 5.278], [9.559, 3.889, 7.39], [0.555, 1.125, 0.428], [1.34, 3.812, 7.012], [6.193, 1.776, 9.489], [8.448, 8.442, 4.043], [1.175, 4.673, 4.345], [7.488, 7.661, 10.958], [10.799, 6.424, 6.646], [7.6, 2.819, 5.707], [3.602, 0.182, 0.098], [9.785, 10.052, 5.232], [4.52, 8.444, 0.389]], "Zr": [[4.943, 1.521, 0.044], [0.71, 10.694, 5.542]]}}, "run_times": ["melt and quench on the learned potential PET-MAD-S 1.6 (with VASP's single points, to correct its pressure), 6 runs (98 to 102 atoms): 5,123 to 7,052 s each on 4 vCPUs (AMD EPYC).", "r²SCAN+rVV10 relaxation in VASP, 6 runs (98 to 102 atoms): 839 to 1,383 s each on 16 vCPUs (AMD EPYC, Intel Xeon).", "r²SCAN response to a field in VASP, 4 runs (98 to 102 atoms): 1,797 to 4,821 s each on 16 vCPUs (AMD EPYC, Intel Xeon).", "r²SCAN response to a field in VASP (again, by damped steps, as the Born charges had missed their sum rule) (98 atoms): 6,436 s on 16 vCPUs (AMD EPYC).", "r²SCAN+rVV10 force constants in VASP, 4 runs (98 to 102 atoms): 916 to 3,582 s each on 16 vCPUs (AMD EPYC, Intel Xeon).", "r²SCAN+rVV10 elastic constants in VASP, 5 runs (98 to 102 atoms): 1,879 to 3,783 s each on 16 vCPUs (AMD EPYC).", "HSE06 levels in VASP, 4 runs (98 to 102 atoms): 392 to 514 s each on 16 vCPUs (AMD EPYC, Intel Xeon).", "r²SCAN optical spectrum in VASP, 4 runs (98 to 102 atoms): 663 to 1,320 s each on 16 vCPUs (AMD EPYC, Intel Xeon).", "r²SCAN+rVV10 elastic constants in VASP, with no result: 2,139 s on 16 vCPUs (AMD EPYC)."]}